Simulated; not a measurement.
{"fragment": "Cl", "formula": "Cl", "covered_by": "F*, 21 in the cell, or 16.9 a nm²", "face": "tetragonal WSi₂(112)", "about": "Part of a network of reactions for the thermal atomic layer deposition of WSi2 on itself. The slab was cut from the crystal at rev-vdW-DF2's lattice (a = 3.226, c = 7.858 Å), and is 8.4 Å thick, with its lowest 57% of atoms held and Si outermost. In rev-vdW-DF2 it had the lowest surface energy of 19 endings of 9 low-index faces that aren't polar, each in its smallest cell, at chemical potentials midway between those of the film's equilibria with its two neighbouring solids. In rev-vdW-DF2's tests of this slab with Cl, CO and an adatom, a finer k-mesh than the energies' moved an energy of adsorption by up to 0.005 eV (0.3%), a wider cell (where the site was the same) by 0.04 eV (2.4%), and more held layers by 0.09 eV (5.5%), where the percentages are of those energies' mean size. Its outer atoms shift off their symmetric places, in patterns that lie within 0.02 eV a cell of one another. The film is taken to be this form of the crystal, though it may grow in another, or be amorphous.", "method": "Plane-wave PAW DFT in our DFT code. rev-vdW-DF2 made the structures and vibrations, from starts that learned potentials proposed, and r²SCAN+rVV10, optB88-vdW and RPBE are single points on those structures. optB88-vdW is close kin to rev-vdW-DF2, so their agreement shows little. RPBE has no dispersion, so it binds large fragments too weakly, to the slab and to each other. A star marks what is adsorbed. Energies are electronic, with no zero-point energy unless they say so. PET-MAD ran with D3 dispersion. The slab is W24Si60, with its lowest 48 atoms held, in a cell of 1.24 nm² by 25 Å, with a dipole correction. Its k-mesh is 2×2 shifted for structures and 3×3 for energies, which are extrapolated from a Gaussian smearing of 0.2 eV. Each energy had a search for lower electronic states. rev-vdW-DF2's also tested for a magnet, and the other methods have spin only where it found one. In a bond or a structure the slab's atoms are marked (s) and the layer's (l), and z is from the slab's highest atom under the layer alone. Atoms count as bonded within 1.22 times the sum of their covalent radii plus 0.1 Å, and hollows of different stacking aren't told apart. Wavenumbers are with the slab held still, so by the reduced mass the stretch of a bond to one of its atoms is too low, by up to about half where that atom is much the lighter. The layer is held still too, so the stretch of a heavy atom's bond to one of its light atoms can be several times too low. The layer's copies are spectators, and whatever the equation names is added to them. Every structure has that same count, which stay whole on the slab but are arranged anew, and its energy is taken against the layer alone, as its own search arranged it, which needn't be the lowest way. What is added can squeeze the spectators into the rest of a small cell, which can cost more than on a wide face at this coverage. Only a metal atom that is added, bare or in a complex, may bond to spectators, and not if one of its ligands is their like. Any other bond to one counts as another species, and so as another step. Whether such a layer would form, or last at a process's temperature, isn't tested here.", "the_layer_alone_in_rev-vdW-DF2": {"copies_by_their_bonds": {"F to 1 Si": 13, "F to 1 Si and 1 W": 4, "F to 2 Si": 4}, "it_rebuilds_the_face": "It moves atoms of the slab by up to about 1.4 Å."}, "known_errors": ["Against 9 binding energies of H, O and small molecules on Ru, Rh and Ir, derived from measurements, the mean absolute error was 0.33 eV (29% of the mean size) in rev-vdW-DF2, 0.49 (43%) in r²SCAN+rVV10, 0.33 (29%) in optB88-vdW and 0.29 (25%) in RPBE. In rev-vdW-DF2, all of them were too strong. RPBE's error is mostly that of NH₃ and two alkanes, which it binds too weakly or not at all. In rev-vdW-DF2, 7 differences between them of over 0.2 eV (0.61 on average) were 25% off, and 100% had the right sign. So rev-vdW-DF2 missed our pass mark (0.2 eV and 25%, with differences under 50% off and 85% right in sign). Trends between faces are barely tested. No measured case had a halogen, a precursor or a large ligand, or was on Mo or a compound.", "That check is of clean faces. Among spectators only two values were checked, water's binding among O on Ru and CO's barrier to burning among O on Rh (with 0.44 of a layer, against the measured 0.5), and the mean absolute error was 0.18 eV (20% of the mean size) in rev-vdW-DF2, 0.33 (37%) in r²SCAN+rVV10, 0.18 (21%) in optB88-vdW and 0.27 (30%) in RPBE. These are too few for a pass.", "A lower arrangement may exist. A fragment that is no step's reactant has seldom had such a start.", "Of 161 random states and tops on covered faces, a search twice as long from another seed found one lower by over 0.1 eV for 29 (18%), by 1.12 eV at most, and only a higher one for 25. It found one for 1 of the 2 that had none.", "In 14 random cases with no spin in the narrower cells, VASP's r²SCAN+rVV10 gave the saddles' heights over their two ends within 0.008 eV of this program's on average (1.0% of their mean size), and 0.04 eV at worst."], "search": "The learned potential PET-MAD relaxed 124 starts, and then 64 changes to the lowest. Some were set aside, as one of the slab's atoms left its site (41 starts). Another learned potential relaxed the lowest again. DFT relaxed 2 of the proposed structures.", "reaction": "Cl(g) → Cl*", "its_energy_eV": {"covered": {"rev-vdW-DF2": -2.67, "r²SCAN+rVV10": -2.78, "optB88-vdW": -2.77, "RPBE": -2.1, "range": "0.68 eV, 26% of their mean size (0.11 eV without RPBE)", "signs": "agree"}, "clean": {"rev-vdW-DF2": -3.82, "r²SCAN+rVV10": -3.93, "optB88-vdW": -3.8, "RPBE": -3.49}}, "rise_from_the_clean_face_eV": {"rev-vdW-DF2": 1.15, "r²SCAN+rVV10": 1.15, "optB88-vdW": 1.03, "RPBE": 1.39, "range": "0.36 eV, 31% of their mean size (0.12 eV without RPBE)", "signs": "agree"}, "in_rev-vdW-DF2": {"bonded": "Cl to 1 Si", "bonded_on_the_clean_face": "Cl to 1 Si", "bonds_to_the_slab_Å": {"Cl1–Si(s)": [2.04]}, "bader_charge_e": -0.66, "work_function_eV": {"the_layer_alone": 6.75, "with_it": 6.35}, "to_the_nearest_spectators_Å": ["Cl1–F(l) 2.77", "Cl1–F(l) 2.92", "Cl1–F(l) 2.95"], "structure_Å": "Cl1 0.00 0.00 1.78; Si(s) 0.38 -0.19 -0.21; F(l) 1.25 1.22 -0.37; F(l) 1.83 -1.24 -0.12; F(l) 0.09 -2.84 1.01"}, "notes_on_the_results": {"doubts": ["Cl*, with the layer, moves an atom of the slab by about 1.59 Å, so it doesn't simply lie on the face as that was cut."]}, "run_times": ["a search for a fragment's layers with the learned potential PET-MAD (113 atoms): 4,293 s on 16 vCPUs (AMD EPYC).", "anneals by molecular dynamics, and relaxations with a learned potential, and not DFT (105 atoms): 107 s on one shared H100.", "relaxations with a learned potential, and not DFT, 2 runs (105 to 106 atoms): 1 to 2 s each on one shared H100.", "rev-vdW-DF2 relaxation of a slab in our DFT code, 7 runs (105 to 106 atoms): 58 to 177 s each on 16 vCPUs (AMD EPYC, Intel Xeon).", "rev-vdW-DF2 single point on a slab in our DFT code, with a search for lower electronic states, 3 runs (105 to 106 atoms): 23 to 384 s each on 16 vCPUs (AMD EPYC, Intel Xeon).", "a search for a fragment's poses with the learned potential PET-MAD (85 atoms): 104 s on 16 vCPUs (AMD EPYC).", "a search for a fragment's poses among spectators with the learned potential PET-MAD (106 atoms): 812 s on 16 vCPUs (Intel Xeon).", "r²SCAN+rVV10 single point on a slab in our DFT code, with a search for lower electronic states, 2 runs (105 to 106 atoms): 121 to 163 s each on 16 vCPUs (AMD EPYC).", "optB88-vdW single point on a slab in our DFT code, with a search for lower electronic states, 2 runs (105 to 106 atoms): 40 to 51 s each on 16 vCPUs (AMD EPYC).", "RPBE single point on a slab in our DFT code, with a search for lower electronic states, 2 runs (105 to 106 atoms): 42 to 48 s each on 16 vCPUs (AMD EPYC, Intel Xeon).", "rev-vdW-DF2 force constants of an adsorbate by finite differences in our DFT code (106 atoms): 224 s on 16 vCPUs (Intel Xeon)."]}